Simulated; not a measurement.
{"formula": "Co4Al11", "space_group": "P-1", "property": "plasma frequency and Fermi velocity", "method": {"name": "r²SCAN", "program": "The DFT code and BoltzTraP2 26.3.1", "known_error": "In our tests on 28 metals, its plasma frequencies missed the measured ones by 13% in the median and were mostly too high, most of all in the magnets Fe and FeSn, at 1.7 and 2.6 times the measured."}, "notes": ["BoltzTraP2 interpolated the bands from 13340 irreducible k-points. The sums over the Fermi surface are at 300 K, without spin–orbit coupling. The plasma frequency is Drude's, unscreened. All electrons are taken to have one mean free path λ, which isn't calculated. Correlations that make electrons heavier are left out.", "The remaining notes are on the crystal's structure and ground state.", "r²SCAN puts the magnetic metals Cr, Fe and Co too low in energy beside many of their compounds, so one that has been made can seem unstable, most of all where that element is among its competing phases."], "structure": {"cell": {"a": 4.802, "b": 4.878, "c": 9.13, "alpha": 89.17, "beta": 74.49, "gamma": 78.88}, "sites": [["Co", "2i", 0.2429, 0.6864, 0.1384], ["Co", "2i", 0.4564, 0.3793, 0.3726], ["Al", "1a", 0, 0, 0], ["Al", "2i", 0.0706, 0.4916, 0.6222], ["Al", "2i", 0.1448, 0.9769, 0.7144], ["Al", "2i", 0.2408, 0.4537, 0.8759], ["Al", "2i", 0.3265, 0.887, 0.4107], ["Al", "2i", 0.4005, 0.1699, 0.1347]], "relaxed_in": "r²SCAN", "starting_structure": "a guess, made by putting other elements into another crystal's structure, and relaxing or resizing it with learned potentials"}, "values": {"plasma_frequency_eV": 3.19, "rms_fermi_velocity_1e5_m_per_s": 3.96, "resistivity_times_mean_free_path_1e-16_ohm_m2": 20.8, "lowest_plasma_frequency_eV": 2.47, "highest_plasma_frequency_eV": 3.69, "resistivity_times_mean_free_path_along_best_axis_1e-16_ohm_m2": 16.0, "resistivity_times_mean_free_path_along_worst_axis_1e-16_ohm_m2": 34.3}, "ground_state": {"method": "r²SCAN", "program": "dft", "energy_above_hull_meV_per_atom": 75, "magnetic_order": "none"}, "notes_on_the_results": {"notes": ["The plasma frequency is 3.69 eV at 22° from [1−10], 3.29 at 6° from [11−1] and 2.47 at 27° from [111], with a root mean square of 3.19. On their own k-mesh, these sums have 0.33 states per eV and atom at the Fermi level.", "The resistivity times λ is 16.0 × 10⁻¹⁶ Ω m² at 16° from [1−10], 19.0 at 8° from [11−1] and 34.3 at 26° from [111], with a harmonic mean of 20.8."]}, "run_times": {"this_property": ["r²SCAN single point with band energies, 22 runs (15 atoms, 240 k-points): from 20 s (bands at 320 k-points) to 55 s (bands at 1,334 k-points) on 16 vCPUs (AMD EPYC), summing to 12 min.", "BoltzTraP2, band interpolation and Boltzmann transport, 3 runs (15 atoms, 6 bands): from 3 s (202 irreducible k-points) to 10 s (1,602 irreducible k-points) on 4 vCPUs (AMD EPYC), summing to 17 s.", "BoltzTraP2, band interpolation and Boltzmann transport, 2 runs (15 atoms, 6 bands): 49 s (4,538 irreducible k-points) and 6.5 min (13,340 irreducible k-points) on 32 vCPUs (AMD EPYC).", "Together these used 7.1 vCPU-hours."]}}